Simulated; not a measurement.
{"formula": "La2O2Te", "space_group": "I4/mmm", "property": "the gap and the moments in a hybrid functional", "method": {"name": "a hybrid functional, starting from the crystal as relaxed in r²SCAN", "program": "dft", "settings": {"hybrid": "B3LYP"}, "run_in": "B3LYP", "as_run": ["The DFT code calculated the crystal as relaxed in r²SCAN, with no atom moved, in B3LYP, which has 20% exact exchange at every range, with parameters fitted to molecules."], "in_general": "Bands and any moments are made self-consistent in the hybrid from the ground state's magnetic order, with atoms held and without spin–orbit coupling. The less a crystal screens, the more exact exchange it needs. In our tests against 125 nonmagnetic solids' measured gaps, HSE06 was mostly nearer where PBE0 gave under 5 eV, which averaged 0.5 too wide. PBE0 was nearer above. Beyond 6.5 eV both fell short. The DFT code gives the levels and the moments, and our own scripts find the band edges among them.", "caveats": ["Spin–orbit coupling, which is left out, may narrow this gap. In our tests on 257 tellurides, pooled over methods from PBE and r²SCAN to hybrids and G₀W₀, it took 0.2 eV off the gap in the median, and up to 0.6."]}, "notes": ["The DFT code calculated the crystal as relaxed in r²SCAN, with no atom moved, in B3LYP, which has 20% exact exchange at every range, with parameters fitted to molecules."], "structure": {"cell": {"a": 4.131, "c": 13.159}, "sites": [["La", "4e", 0, 0, 0.3409], ["O", "4d", 0, 0.5, 0.25], ["Te", "2a", 0, 0, 0]], "relaxed_in": "r²SCAN", "starting_structure": "a measured one from the Crystallography Open Database"}, "values": {"band_gap_by_B3LYP_in_eV": 3.31}, "notes_on_the_results": {"notes": ["Band gap (B3LYP): 3.31 eV, indirect, from a point near k = (0.3, 0, 0) to a point near k = (0.4, 0.4, 1). The least direct gap is 3.55 eV, at the zone-boundary point k = (0, 0, 1). Spin–orbit coupling, which is left out, may narrow this gap. In our tests on 257 tellurides, pooled over methods from PBE and r²SCAN to hybrids and G₀W₀, it took 0.2 eV off the gap in the median, and up to 0.6. r²SCAN's own gap is 2.46 eV, from a point near k = (0.3, 0, 0) to the zone-boundary point k = (0, 0, 1), and its least direct gap is 2.58 eV. Here k is in the reciprocal axes of the conventional cell."]}, "run_times": {"this_calculation": ["B3LYP single point with band energies (5 atoms, 147 k-points, bands at 6 k-points): 19 s on 16 vCPUs (Intel Xeon)."]}}